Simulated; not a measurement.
{"formula": "AlN", "space_group": "F-43m", "property": "point defect", "of": {"defect": "interstitial N"}, "method": {"name": "HSE06 supercell at one k-point, with the atoms held where r²SCAN left them after a search in PBEsol, and corrected for its size", "program": "VASP 6.6.1, with our DFT code for the band gap and the permittivities, and pydefect 0.10.1 for the correction", "known_error": "This sort of defect wasn't checked systematically, but donors' levels deeper than 0.1 eV were 0.3 eV from measured ones on average, and anion vacancies' 0.5 eV."}, "notes": ["Each charge's spin was chosen in PBEsol, at a k-point that splits degenerate levels, so a higher one may be the true one. Only the nearest neighbours are listed, so longer bonds may be left out.", "The remaining notes are on the crystal's structure and ground state.", "The gap in r²SCAN is typically 20 to 30% too narrow, by our tests."], "caution": "Some of these results are doubtful; see the notes after them.", "structure": {"cell": {"a": 4.37}, "sites": [["Al", "4a", 0, 0, 0], ["N", "4c", 0.25, 0.25, 0.25]], "relaxed_in": "r²SCAN", "starting_structure": "a calculated one from the Materials Cloud three-dimensional crystals database, as copied in the data set Massive Atomic Diversity"}, "values": {"host_band_gap_eV": 4.55, "stable_charges": [2, 1, 0, -1], "transition_levels": [{"charges": "+2/+1", "above_valence_band_eV": 0.52, "below_conduction_band_eV": 4.04}, {"charges": "+1/0", "above_valence_band_eV": 2.31, "below_conduction_band_eV": 2.25}, {"charges": "0/-1", "above_valence_band_eV": 3.07, "below_conduction_band_eV": 1.49}]}, "ground_state": {"method": "r²SCAN", "program": "our DFT code", "energy_above_hull_meV_per_atom": 24, "magnetic_order": "none"}, "notes_on_the_results": {"notes": ["Charges from +3 to −3 were calculated, in a supercell of 72 atoms whose images lie 9.8 Å apart. There, at one mean-value k-point, away from Γ, VASP relaxed 28 defect structures with PBEsol, and then, with r²SCAN, the best at each charge that the defect held. A relaxation stops, often at its first step in the second functional, once it is predicted to gain under 4 meV more in the first or 8 meV in the second, and that gain is counted. One that runs out of steps may have up to 50 meV left. The size correction (after Kumagai and Oba) uses a static permittivity of 8.0.", "VASP then ran HSE06 on five of the defect's structures and on the perfect cell, with the atoms held. Those are the states that were stable in r²SCAN or might become so, and the hybrid hasn't tested any other charge. The valence-band top is the perfect cell's highest level, moved by r²SCAN's step from its k-point to the true top, and the gap of 4.6 eV is HSE06's by our DFT code.", "As the Fermi level rises through the gap, the defect's charge goes from +2 to +1, then 0, then −1. (+2/+1) lies 0.52 eV above the valence-band top and 4.04 eV below the conduction-band bottom. (+1/0) lies 2.31 eV above the valence-band top and 2.25 eV below the conduction-band bottom. (0/−1) lies 3.07 eV above the valence-band top and 1.49 eV below the conduction-band bottom.", "Counting from the valence-band top, the study from r²SCAN's energies, in the same gap, has (+3/+2) at 0.03 eV; (+2/+1) at 0.70 eV; (+1/0) at 2.44 eV; (0/−1) at 3.18 eV.", "At a charge of −1, it has 1 N at 1.50 Å and 1 Al at 1.75 Å, and one N atom has moved 0.8 Å away from it. At a charge of 0, with one unpaired electron and 65% of the atoms' spin on one N, it has 1 N at 1.38 Å, and one N atom has moved 0.8 Å away from it. At a charge of +1, with two unpaired electrons and 83% of the atoms' spin on two N, it has 1 N at 1.30 Å. At a charge of +2, with one unpaired electron and 77% of the atoms' spin on two N, it has 1 N at 1.21 Å.", "At a charge of +3, HSE06 leaves a force of 2.1 eV/Å, net of any in the perfect cell, on an atom of a localised state that misses being stable by 0.27 eV, so that state might gain up to some tenths of an eV by relaxing.", "HSE06 often makes so wide a gap too narrow, by a few tenths of an eV or, in the widest, by over 2 eV, so levels may lie further from one edge or both than is given, and one just inside the true gap may be missed.", "The remaining notes are on the crystal's structure and ground state.", "The crystal lies 24 meV per atom above another structure of this formula, a measured one (COD 9008860) in space group P6_3mc."]}, "run_times": {"this_property": ["Our DFT code, r²SCAN single point (2 atoms, 432 k-points): 3 s on 4 vCPUs (Intel Xeon).", "Our DFT code, HSE06 single point with band energies (2 atoms, 6×6×6 k-mesh, bands at 1 k-point): 2 s on 16 vCPUs (Intel Xeon).", "Our DFT code, r²SCAN single point with band energies (2 atoms, 10×10×10 k-mesh, bands at 4 k-points): 6 s on 4 vCPUs (Intel Xeon).", "Our DFT code, r²SCAN DFPT Γ-point phonons, permittivity and Born charges with their ground state (2 atoms, 432 k-points, further k-points of its own for the field's response): 6 s on 4 vCPUs (Intel Xeon).", "pydefect, finite-size charge corrections, 36 runs: 2 to 3 s each on 4 vCPUs, summing to 91 s.", "Its runs, timed or not, include those on the perfect crystal, and the semilocal search for the defect's structures."]}}